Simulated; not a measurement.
{"formula": "RuAg2Zn5", "space_group": "I4/mmm", "property": "Mössbauer parameters", "of": {"nucleus": "99Ru"}, "method": {"name": "r²SCAN", "program": "dft", "known_error": "In our tests its isomer shifts missed 11 measured ones by 0.06 mm/s on average, of a range of 1.9."}, "notes": ["The parameters are for atoms at rest. Velocities are for the γ ray of 89.4 keV. The coupling is eQVzz, for the excited level's tabulated quadrupole moment Q of +231 mb (Stone, IAEA, INDC(NDS)-0833, 2021).", "The isomer shift is against Ru metal, from the density at the nucleus by a straight line that is fitted to the measured shifts of 11 sites. Four of those are complex ions, which we calculated in salts of our own choice. We haven't compared this nucleus's calculated couplings with measured ones."], "caution": "Some of these results are doubtful; see the notes after them.", "structure": {"cell": {"a": 3.907, "c": 15.199}, "sites": [["Ru", "2a", 0, 0, 0], ["Ag", "4e", 0, 0, 0.2407], ["Zn", "2b", 0, 0, 0.5], ["Zn", "8g", 0, 0.5, 0.1172]], "relaxed_in": "r²SCAN", "starting_structure": "a calculated one from the Alexandria database"}, "values": {"sites": {"Ru": {"isomer_shift_mm_per_s": -0.66, "quadrupole_coupling_mm_per_s": -0.04, "Vzz_1e21_V_per_m2": -0.52, "asymmetry": 0, "Vzz_axis": "along c"}}}, "ground_state": {"method": "r²SCAN", "program": "dft", "energy_above_hull_meV_per_atom": 32, "magnetic_order": "none"}, "notes_on_the_results": {"notes": ["At Ru, a coarser mesh of k-points changes the quadrupole coupling by 0.01 mm/s.", "By Löwdin's projections, Ru's d orbitals hold 8.12 electrons, and dxy + dx²−y² − (dxz + dyz)/2 − dz² is +0.05, with z along the axis of Vzz. These counts move charge from anions to cations, so they compare only between sites with like neighbours, and to about 0.03 electron. A positive imbalance makes Vzz more positive, but uneven p orbitals, which aren't counted, often outweigh it."]}, "run_times": {"this_property": ["r²SCAN single point with electric field gradients (8 atoms, 3,456 k-points): 18 s on 16 vCPUs (AMD EPYC).", "r²SCAN single point with electric field gradients (8 atoms, 1,728 k-points): 36 s on 4 vCPUs (AMD EPYC).", "r²SCAN single point (8 atoms, 800 k-points): 25 s on 4 vCPUs (AMD EPYC).", "Together these used 8.9 vCPU-minutes."]}}